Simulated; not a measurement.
{"formula": "SrPdSb2", "space_group": "Cmcm", "property": "optical response and colour of a metal", "method": {"name": "r²SCAN+rVV10", "program": "dft", "known_error": "In our tests on 21 metals, its reflectance near 633 nm missed the measured one by 4 percentage points in the median, but by 19 to 28 in copper, TiN and AuAl₂, and in an earlier test by 38 in VN."}, "notes": ["The spectrum is that of independent particles, without local fields or spin–orbit coupling. The free electrons' damping isn't calculated, but taken as 0.1 eV. The transitions between bands are smeared by 0.1 eV, and their lifetimes, which would smooth peaks and dips, are left out.", "A reflectance is a flat surface's at normal incidence, and the colour is that of its mirror reflection in daylight. They and ε are means over polarisations. The film is free-standing and has that mean ε, and the sunlight is AM1.5G. The sphere is far smaller than the wavelength, and a value for a range is a mean over photon energy. The dip is the lowest clear local minimum from 390 to 750 nm, and its place is only rough.", "The lowest plasmon is taken as the first energy at which ε₁ rises through zero with an ε₂ under 2, or under 5 if that zero is sharp. The strongest peak of energy loss can lie far higher. Over 8 eV ε₁ often grazes zero, so the plasmon can be many eV wide, and another zero could have counted. Its energy hasn't been tested against measurement."], "values": {"unscreened_plasma_energy_of_free_electrons_eV": 4.48, "least_unscreened_plasma_energy_over_polarisations_eV": 2.55, "polarisation_of_plasmon_and_onset": "along c", "lowest_plasmon_eV": 11.37, "interband_onset_eV": null, "reflectance_percent": {"450 nm": 37, "550 nm": 46, "633 nm": 52, "650 nm": 52}, "permittivity_at_633_nm": {"ε1": -1.3, "ε2": 10}, "dip_in_reflectance": {"wavelength_nm": 460, "reflectance_percent": 36}, "interband_ε2": {"0.5 eV": 63, "0.75 eV": 36, "1 eV": 18, "1.25 eV": 14, "1.5 eV": 12, "2 eV": 10, "3 eV": 8.5, "5 eV": 7.9}, "plasmonic_quality_−ε1/ε2_at_633_nm": 0.12, "colour_CIELAB": {"L*": 74, "a*": 2, "b*": 11, "C*": 11}, "sunlight_absorbed_by_an_opaque_piece_percent": 44, "daylight_through_a_10_nm_film_percent": 41, "width_of_hyperbolic_range_eV": 0.0, "absorption_of_a_small_sphere_in_water_um2_per_um3": {"400 to 700 nm": 22, "700 to 1350 nm": 7.6}, "mean_interband_ε2_from_800_to_2500_nm": 25}, "structure": {"cell": {"a": 4.649, "b": 18.367, "c": 4.981}, "sites": [["Sr", "4c", 0, 0.1063, 0.25], ["Pd", "4c", 0, 0.3179, 0.25], ["Sb", "4c", 0, 0.4608, 0.25], ["Sb", "4c", 0, 0.7456, 0.25]], "relaxed_in": "r²SCAN+rVV10", "starting_structure": "a calculated one from the Alexandria database"}, "ground_state": {"method": "r²SCAN+rVV10", "program": "dft", "energy_above_hull_meV_per_atom": 18, "magnetic_order": "none"}, "notes_on_the_results": {"notes": ["The free electrons' plasma energy is 4.48 eV (4.4 along a, 2.5 along b and 5.8 along c). The plasmon is given for light polarised along c, where the crystal conducts best. With the transitions between bands, the lowest plasmon lies at 11.37 eV, where that polarisation's ε₁ rises through zero and ε₂, with the free electrons' part, is 1.0.", "For light polarised along c, the ε₂ of the transitions between bands is already over 1 at 0.3 eV, the lowest energy that is looked at, so no onset is given. A clear window, in which it stays under 1 just above the plasmon, is looked for only where the plasmon lies under 5 eV.", "At 633 nm, by axis, ε is −1.3 + 6.2i along a, 9.0 + 15i along b and −12 + 9.9i along c. Depending on the polarisation, it reflects 40% along a, 44% along b and 71% along c, a contrast of 32 points by the unrounded values.", "The absorption of a small sphere of it in water has no strong, clear peak between 0.5 and 5 eV, but rises to 61 μm² per μm³ by 5 eV. The sphere's plasmon needs ε₁ near −3.5 and a small ε₂.", "From 0.93 eV to 5.02 eV, ε₁ is negative for one polarisation and positive for another. But to count as hyperbolic it has to be larger in size than ε₂ in both, and no such range is 0.05 eV wide. Within that stretch it comes nearest at 1.36 eV, where ε is −9.3 + 9.1i along a, 9.7 + 12i along b and −27 + 18i along c."]}, "run_times": {"this_property": ["r²SCAN+rVV10 single point with independent-particle optics (8 atoms, 320 k-points, 160-point k-mesh for the optics, 139 bands, k·p interpolation between the k-points): 2.6 min on 4 vCPUs (AMD EPYC)."]}}